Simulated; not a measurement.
{"film": "amorphous Al₂SiO₅", "guest": "Os", "method": "Plane-wave PAW DFT in our DFT code, at Γ, in fixed periodic cells with one added atom of the guest. Many starts were proposed by a learned potential, and r²SCAN found every structure here, with a cutoff of 330 eV, coarse grids and a held total spin. Energies are single points at those structures, with a free spin and the program's search for lower electronic states, in r²SCAN, r²SCAN+rVV10 and PBEsol at 570 eV, and in HSE06 and DD-PBE0 at 510 eV. (The cutoffs are smooth, and the program's warnings quote their upper ends, 10% higher.) Another method may prefer another site, spin or path than r²SCAN's. DD-PBE0 is PBE0 with 1/ε∞ of exact exchange, here 0.39. A full shell with a wide gap was tested for a magnetic state only in r²SCAN. There is no spin–orbit coupling, and no thermal or zero-point term. A cell's highest filled and lowest empty Kohn–Sham levels are given where they lie at the guest, shifted for its images, which can put them outside the gap.", "cells": "The film is modelled by 6 periodic cells, with no surface, which were chosen from 8 for a low energy, a wide gap and few dangling bonds. First the learned potential PET-MAD-S 1.6 quenched them from the melt at a median rate of about 70 K/ps, with springs to keep hot anions from pairing. r²SCAN, in an earlier build of our DFT code, then aged each by keeping whichever of over 100 local disturbances lowered it, and r²SCAN+rVV10 relaxed it to zero stress. This record uses 2 of them.", "check_against_measurements": "We found no measured energy of solution or charge level to check these against. Ten ions' bonds in silica, two silicate glasses and As₂Se₃ were a mean of 3.7% from those in X-ray absorption, and mostly too long, which missed our mark of 3%. The measured ions have compensating charges nearby, which these lack, and six are in a glass of another composition.", "known_errors": "Cells scatter by a median 0.14 eV, and in 10 trials another seed's first search moved the stablest energy by a mean of 0.15 eV (each about 6% of a typical one), and at worst by 0.65 eV. In cells four times as large, 9 energies at charge +1 moved by a mean of 0.02 eV (about 1%), 16 at +2 by 0.10 eV (2%), and 10 at higher charges by 0.25 eV (5%), and at worst by 0.53 eV. About a tenth of charged sites have a potential that is centred away from the guest, and can be further off. VASP's r²SCAN, at the same structures, differed from 21 energies of solution by a mean of 0.04 eV (1.5%). A search twice as hard found a site over 0.1 eV lower for 16 of 81 charges, and ended that much higher for 3. Real films have rarer and deeper sites, and other defects, than a few small cells do, and their density may differ.", "film_alone": {"atoms_in_a_cell": {"Al": 28, "O": 70, "Si": 14}, "density_g_per_cm3": 2.85, "r²SCAN_permittivity_at_Γ_as_a_median_of_three_cells": {"static": 6.53, "optical": 2.55}, "gap_at_Γ_eV": {"r²SCAN": 4.64, "r²SCAN+rVV10": 4.55, "PBEsol": 3.92, "HSE06": 5.75, "DD-PBE0": 7.94}}, "definitions": "An energy of solution is that of moving one atom from its own crystal (hcp Os, relaxed in each semilocal method on a dense mesh), or from the vacuum, to the lowest site found in a cell. Any electrons go to or from the middle of that method's gap. A real contact sets another Fermi level, and each eV higher adds the charge × 1 eV, so a negative energy needn't mean that the metal dissolves. A charge is the whole cell's, and needn't be the guest's oxidation state. Its images are corrected by Kumagai and Oba's scheme. Charges from −1 to +3 were tried. A learned potential relaxed over 100 starts in a cell, in its voids and its bonds, and at each charge r²SCAN relaxed the lowest few and some others. In cell 1 r²SCAN also started from low sites found there for W, Ta, Ti and Ru. In cell 2 r²SCAN also started from low sites found there for Ni, Ti, Ga and Ru. The guest replaces no atom, so a slow reaction with the film could end lower. A charge has values only if r²SCAN leaves no loose electron, hole or spin in the film in at least half of the cells, though the film's own bonds may take up or give a pair of electrons. A level under 0 or over the gap lies in a band. Two of the film's atoms count as bonded up to 0.33 Å over their covalent radii's sum, unless both are Si, Ge, B or P and they share two or more N, O or C neighbours. A bond is listed as broken or made only if their distance also changes by over 0.5 Å, and a metal's contacts with metals, Si or Ge aren't listed.", "stablest_charge_at_mid-gap": {"r²SCAN": "0", "r²SCAN+rVV10": "0", "PBEsol": "0", "HSE06": "+2", "DD-PBE0": "+2"}, "its_mean_energy_of_solution_eV": {"from_its_crystal": {"r²SCAN": 5.14, "r²SCAN+rVV10": 5.13, "PBEsol": 5.08}, "from_the_free_atom": {"r²SCAN": -2.95, "r²SCAN+rVV10": -3.44, "PBEsol": -4.38, "HSE06": -2.65, "DD-PBE0": -2.96}}, "references'_moments_μB": {"the_free_atom": 4.0}, "mean_charge_levels_over_the_valence_edge_eV": {"r²SCAN": {"+3/+2": 1.25, "+2/0": 2.12, "0/−1": 3.23}, "r²SCAN+rVV10": {"+3/+2": 1.24, "+2/0": 2.13, "0/−1": 3.19}, "PBEsol": {"+3/+2": 0.99, "+2/0": 1.64, "0/−1": 3.15}, "HSE06": {"+3/+2": 2.12, "+2/0": 2.97, "0/−1": 4.29}, "DD-PBE0": {"+3/+2": 3.47, "+2/+1": 4.38, "+1/0": 4.39, "0/−1": 5.68}}, "methods_agree_on": {"the_stablest_charge": false, "the_sign_from_its_crystal": true, "the_sign_from_the_free_atom": true}, "by_charge": {"−1": {"mean_from_its_crystal_eV": {"r²SCAN": 6.05, "r²SCAN+rVV10": 6.05, "PBEsol": 6.26}, "mean_from_the_free_atom_eV": {"r²SCAN+rVV10": -2.52, "PBEsol": -3.2, "HSE06": -1.04, "DD-PBE0": -0.42}, "r²SCAN_lowest_sites": {"cell 1": {"charge_correction_in_that_eV": 0.23, "film's_bonds_changed": {"broken": {"Al–O": 1, "Si–O": 1}, "made": {"Al–O": 2}}, "neighbours_Å": "O 1.96, O 2.22, Si 2.32, O 2.44, Al 2.51, Al 2.57, O 2.58", "guest's_Bader_charge_e": -0.46, "cell's_moment_μB": 1.0, "guest's_Hirshfeld_moment_μB": 0.83, "highest_filled_level": {"over_the_film's_valence_edge_eV": 2.69, "share_on_the_guest": 0.59}, "lowest_empty_level": {"over_the_film's_valence_edge_eV": 4.51, "share_on_the_guest": 0.71}, "atoms_within_3.6_Å_of_the_guest_xyz": "O -0.61 1.70 -0.78; O 0.66 -1.70 1.26; Si -0.36 -0.76 -2.16; O 1.95 -1.10 -0.95; Al -1.55 0.52 1.90; Al 0.28 -2.54 -0.26; O 0.01 1.53 2.08; Si -2.10 2.17 -0.49; O 0.38 0.21 -3.18; O 0.24 -2.47 -2.14; O -1.49 -2.93 0.20; O -2.67 1.69 0.97; O -2.64 -1.03 1.94; O -0.22 -0.53 3.39; Si 0.26 -1.95 2.82; Al 0.98 2.96 1.73"}, "cell 2": {"from_its_crystal_eV": 5.75, "charge_correction_in_that_eV": 0.2, "film's_bonds_changed": {"broken": {"Al–O": 1, "Si–O": 1}, "made": {"Al–O": 2}}, "neighbours_Å": "O 2.06, O 2.12, Si 2.27, Al 2.36, O 2.54", "guest's_Bader_charge_e": -0.64, "cell's_moment_μB": 1.0, "guest's_Hirshfeld_moment_μB": 0.85, "highest_filled_level": {"over_the_film's_valence_edge_eV": 2.76, "share_on_the_guest": 0.71}, "lowest_empty_level": {"over_the_film's_valence_edge_eV": 4.43, "share_on_the_guest": 0.74}, "atoms_within_3.6_Å_of_the_guest_xyz": "O -2.06 -0.09 -0.06; O 1.99 0.15 0.71; Si -0.07 -1.82 -1.37; Al -0.09 -1.41 1.90; O 0.41 2.05 1.44; Si 1.89 1.44 1.75; Al -2.44 -1.95 0.21; O -1.64 -2.10 1.80; O 0.21 -1.40 -2.92; O 1.80 0.65 -2.66; O -1.66 -2.41 -1.49; O 1.57 -2.05 2.21; Al 2.92 -1.43 0.99; O -0.16 -0.41 3.42; O 0.75 -3.21 -1.14; Si 0.55 0.06 -3.51; Al -3.42 0.98 0.16; O -0.68 1.12 -3.32"}}}, "0": {"mean_from_its_crystal_eV": {"r²SCAN": 5.14, "r²SCAN+rVV10": 5.13, "PBEsol": 5.08}, "mean_from_the_free_atom_eV": {"r²SCAN": -2.95, "r²SCAN+rVV10": -3.44, "PBEsol": -4.38, "HSE06": -2.45, "DD-PBE0": -2.12}, "r²SCAN_lowest_sites": {"cell 1": {"from_its_crystal_eV": 5.4, "film's_bonds_changed": {"made": {"Al–O": 2}}, "neighbours_Å": "O 2.08, O 2.12, O 2.14, O 2.17, Si 2.25, Al 2.58", "guest's_Bader_charge_e": -0.19, "cell's_moment_μB": 0, "highest_filled_level": {"over_the_film's_valence_edge_eV": 2.25, "share_on_the_guest": 0.69}, "atoms_within_3.6_Å_of_the_guest_xyz": "O -0.63 1.63 -1.13; O 0.63 -1.68 1.13; O 1.02 -1.28 -1.37; O -0.90 1.36 1.43; Si 1.04 1.28 1.52; Al -1.91 -0.23 1.72; Al 2.01 -1.70 0.04; Al -1.94 1.89 0.03; Si 0.69 -1.18 2.71; O -2.99 0.52 0.34; O 1.50 0.26 2.74; O 2.50 1.83 0.83; Si 0.47 -1.57 -2.89; Si 0.26 2.52 -2.18; O -0.85 -0.85 3.12; O 3.36 -0.59 0.28"}, "cell 2": {"from_its_crystal_eV": 4.87, "film's_bonds_changed": {"broken": {"Si–O": 1}}, "neighbours_Å": "O 2.15, O 2.17, O 2.17, O 2.22, Si 2.27", "guest's_Bader_charge_e": -0.12, "cell's_moment_μB": 0, "highest_filled_level": {"over_the_film's_valence_edge_eV": 2.08, "share_on_the_guest": 0.74}}}}, "+1": {"mean_from_its_crystal_eV": {"r²SCAN": 5.36, "r²SCAN+rVV10": 5.3, "PBEsol": 5.67}, "mean_from_the_free_atom_eV": {"r²SCAN": -2.73, "r²SCAN+rVV10": -3.26, "PBEsol": -3.79, "HSE06": -2.5, "DD-PBE0": -2.55}, "r²SCAN_lowest_sites": {"cell 1": {"from_its_crystal_eV": 5.54, "charge_correction_in_that_eV": 0.32, "film's_bonds_changed": {"made": {"Al–O": 2}}, "neighbours_Å": "O 2.02, O 2.02, O 2.10, O 2.16, Si 2.40", "guest's_Bader_charge_e": 0.4, "cell's_moment_μB": 1.0, "guest's_Hirshfeld_moment_μB": 0.81, "highest_filled_level": {"over_the_film's_valence_edge_eV": 0.75, "share_on_the_guest": 0.72}, "lowest_empty_level": {"over_the_film's_valence_edge_eV": 2.15, "share_on_the_guest": 0.71}, "atoms_within_3.6_Å_of_the_guest_xyz": "O -0.54 1.65 -1.02; O 0.67 -1.54 1.13; O 1.03 -1.25 -1.34; O -0.82 1.38 1.45; Si 0.97 1.43 1.66; Al -1.95 -0.19 1.81; Al 2.06 -1.70 0.04; Al -1.93 1.96 0.08; O -2.96 0.60 0.42; Si 0.68 -1.12 2.76; O 1.46 0.33 2.76; O 2.34 1.93 0.84; Si 0.46 -1.53 -2.87; O -0.86 -0.79 3.15; Si 0.27 2.58 -2.14; O 3.34 -0.52 0.35; O -2.02 -2.90 -0.49"}, "cell 2": {"from_its_crystal_eV": 5.17, "charge_correction_in_that_eV": 0.23, "film's_bonds_changed": {"broken": {"Si–O": 1}, "made": {"Al–O": 1, "Si–O": 1}}, "neighbours_Å": "O 1.95, O 2.03", "guest's_Bader_charge_e": 0.57, "cell's_moment_μB": 3.0, "guest's_Hirshfeld_moment_μB": 2.63, "highest_filled_level": {"over_the_film's_valence_edge_eV": 1.13, "share_on_the_guest": 0.85}, "lowest_empty_level": {"over_the_film's_valence_edge_eV": 2.88, "share_on_the_guest": 0.83}, "atoms_within_3.6_Å_of_the_guest_xyz": "O 0.84 -1.20 -1.29; O -0.69 1.68 0.91; Al 0.95 2.22 1.34; O 1.03 1.70 -2.34; O -3.01 0.22 0.80; Al 2.48 -0.76 -1.96; Al -2.42 1.85 1.14; O 1.12 1.12 2.86; O 1.85 2.75 -0.09; Al 0.13 -1.57 -2.96; Al 1.65 -0.65 3.00; O -0.75 0.04 -3.43; O -3.05 -1.03 -1.56"}}}, "+2": {"mean_from_its_crystal_eV": {"r²SCAN": 5.53, "r²SCAN+rVV10": 5.42, "PBEsol": 5.72}, "mean_from_the_free_atom_eV": {"r²SCAN": -2.55, "r²SCAN+rVV10": -3.15, "PBEsol": -3.74, "HSE06": -2.65, "DD-PBE0": -2.96}, "r²SCAN_lowest_sites": {"cell 1": {"from_its_crystal_eV": 5.11, "charge_correction_in_that_eV": 0.53, "film's_bonds_changed": {"broken": {"Al–O": 13}, "made": {"Al–O": 7}}, "neighbours_Å": "O 2.08, O 2.13, O 2.14, O 2.18, O 2.31, Al 2.40, O 2.42", "guest's_Bader_charge_e": 0.95, "cell's_moment_μB": 0, "highest_filled_level": {"over_the_film's_valence_edge_eV": 0.78, "share_on_the_guest": 0.71}, "lowest_empty_level": {"over_the_film's_valence_edge_eV": 3.28, "share_on_the_guest": 0.63}, "atoms_within_3.6_Å_of_the_guest_xyz": "O 1.58 -0.22 -1.34; O -0.26 -2.00 -0.68; O -0.28 1.24 -1.73; O 0.50 -1.47 1.53; O -1.82 0.57 1.30; Al -2.27 -0.75 -0.02; O 0.05 2.31 0.72; Al 0.17 -3.07 0.74; Al 0.94 0.33 -3.03; Al 0.64 -0.73 3.06; Al -1.74 2.53 1.15; Al -1.82 2.05 -1.96; Si 3.01 -1.01 -1.15; Al -0.91 -2.26 -2.36; Al 0.65 2.81 -1.99; O -0.34 -0.91 -3.38; O -2.55 -1.80 -1.65; O -2.76 -2.03 1.01"}, "cell 2": {"from_its_crystal_eV": 5.96, "charge_correction_in_that_eV": 1.05, "film's_bonds_changed": "none", "guest's_Bader_charge_e": 1.09, "cell's_moment_μB": 2.0, "guest's_Hirshfeld_moment_μB": 1.7, "highest_filled_level": {"over_the_film's_valence_edge_eV": 0.2, "share_on_the_guest": 0.71}, "lowest_empty_level": {"over_the_film's_valence_edge_eV": 1.51, "share_on_the_guest": 0.79}}}}, "+3": {"mean_from_its_crystal_eV": {"r²SCAN": 6.61, "r²SCAN+rVV10": 6.45, "PBEsol": 6.69}, "mean_from_the_free_atom_eV": {"r²SCAN": -1.48, "r²SCAN+rVV10": -2.11, "PBEsol": -2.77, "HSE06": -1.9, "DD-PBE0": -2.46}, "r²SCAN_lowest_sites": {"cell 1": {"from_its_crystal_eV": 5.84, "charge_correction_in_that_eV": 1.2, "film's_bonds_changed": {"broken": {"Al–O": 7}, "made": {"Al–O": 4, "Si–O": 1}}, "neighbours_Å": "O 1.96, O 1.99, O 2.09, O 2.12, O 2.67", "guest's_Bader_charge_e": 1.65, "cell's_moment_μB": 3.0, "guest's_Hirshfeld_moment_μB": 2.39, "highest_filled_level": {"over_the_film's_valence_edge_eV": 0.27, "share_on_the_guest": 0.76}, "lowest_empty_level": {"over_the_film's_valence_edge_eV": 1.54, "share_on_the_guest": 0.75}, "atoms_within_3.6_Å_of_the_guest_xyz": "O 0.55 -1.82 -0.47; O 1.48 -0.19 1.32; O -0.52 1.65 1.17; O -1.20 0.30 -1.73; O 0.28 2.37 -1.20; Al 1.49 -2.31 1.08; Si -0.39 1.62 -2.46; O -0.13 -2.24 1.99; Al 0.44 3.02 0.40; O -2.58 -1.01 1.86; Si -0.65 1.67 2.88; Al 2.81 1.12 1.55; O 2.12 2.58 0.77; Al 1.03 -2.64 -1.94; O 0.53 0.72 -3.40; Si -1.73 -2.44 1.86; O 0.04 0.45 3.56"}, "cell 2": {"from_its_crystal_eV": 7.37, "charge_correction_in_that_eV": 2.11, "film's_bonds_changed": {"broken": {"Al–O": 1}}, "guest's_Bader_charge_e": 1.6, "cell's_moment_μB": 1.0, "guest's_Hirshfeld_moment_μB": 0.77, "highest_filled_level": {"over_the_film's_valence_edge_eV": -0.13, "share_on_the_guest": 0.68}, "lowest_empty_level": {"over_the_film's_valence_edge_eV": 0.87, "share_on_the_guest": 0.68}, "atoms_within_3.6_Å_of_the_guest_xyz": "O -1.85 0.11 0.80; O -0.07 -1.74 -1.03; O 1.78 0.39 -0.90; O 1.26 -1.27 1.16; O 0.49 1.85 0.94; O -1.22 0.82 -1.65; Al 1.48 -1.13 -1.75; Al -2.50 1.19 -0.45; Al 2.38 1.73 0.26; Al -0.24 3.24 0.02; Si -2.31 0.48 2.38; Al 0.33 1.88 2.77; Si 2.85 -0.98 1.54; Al 0.75 -2.95 1.64; O -1.98 2.85 -0.05; O 3.13 0.62 1.39; O -1.04 1.00 3.17; Si -1.09 -2.82 -1.76"}}}}, "doubts": ["The cells are too small for a higher charge, which may be stabler.", "Some of these results are doubtful; see the notes after them."], "notes_on_the_results": {"doubts": ["At charge +1, the cells' sites rank quite differently in PBEsol than in r²SCAN, so the mean there is probably too high, and its levels unsure."]}, "run_times": ["the guest's starting places, by geometry alone, 2 runs: 7 to 8 s each on 4 vCPUs (AMD EPYC 9755).", "relaxations with a learned potential, and not DFT, 20 runs (113 atoms): 7 to 18 s each on one shared H100.", "relaxations at each charge, in r²SCAN at the searches' cutoff, in our DFT code, 2 runs (113 atoms): 282 to 373 s each on one H100.", "relaxations at each charge, in r²SCAN at the searches' cutoff, in our DFT code, 10 runs (113 atoms): 908 to 2,632 s each on 4 vCPUs (AMD EPYC, Intel Xeon).", "relaxations of the film with the guest taken out, in r²SCAN at the searches' cutoff, in our DFT code, 6 runs (112 atoms): 120 to 582 s each on 4 vCPUs (AMD EPYC 9755).", "single points in r²SCAN, with the search for lower states, in our DFT code, 5 runs (112 atoms): 51 to 125 s each on 8 vCPUs (AMD EPYC 9755).", "single points in r²SCAN, then r²SCAN+rVV10, then PBEsol, with the search for lower states, in our DFT code, 12 runs (112 to 113 atoms): 40 to 488 s each on 8 vCPUs (AMD EPYC, AMD EPYC 9755).", "single points in HSE06, then DD-PBE0, with the search for lower states, in our DFT code, 2 runs (112 atoms): 13 to 15 s each on one H200.", "single points in HSE06, then DD-PBE0, with the search for lower states, in our DFT code, 9 runs (113 atoms): 26 to 66 s each on one H100.", "single points in HSE06, then DD-PBE0, with the search for lower states, in our DFT code (113 atoms): 1,502 s on 16 vCPUs (AMD EPYC 9755).", "the free atom in r²SCAN, in our DFT code (1 atoms): 30 s on 8 vCPUs (AMD EPYC).", "the free atom in r²SCAN+rVV10, in our DFT code (1 atoms): 38 s on 8 vCPUs (AMD EPYC).", "the free atom in PBEsol, in our DFT code (1 atoms): 22 s on 8 vCPUs (AMD EPYC).", "the free atom in HSE06, in our DFT code (1 atoms): 49 s on 8 vCPUs (AMD EPYC).", "the free atom in DD-PBE0, in our DFT code (1 atoms): 81 s on 8 vCPUs (AMD EPYC 9755).", "the guest's own crystal, relaxed in r²SCAN, in our DFT code (2 atoms): 19 s on 8 vCPUs (AMD EPYC).", "the guest's own crystal, relaxed in r²SCAN+rVV10, in our DFT code (2 atoms): 22 s on 8 vCPUs (AMD EPYC).", "the guest's own crystal, relaxed in PBEsol, in our DFT code (2 atoms): 13 s on 8 vCPUs (AMD EPYC)."]}